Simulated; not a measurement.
{"series": "F at the N vacancy of GaN in a stack of Al₂O₃ on GaN(0001), by its depth at interface 1, the Ga face, (0001), of GaN under Al₂O₃", "what_changes": "its depth, and with it the local bonds and strain, which differ from site to site", "about": "These values are gathered from the members' own records, and the series may have further members that aren't given here. A pair of members is compared in the methods that have both. The methods disagree on it if two put it in opposite orders, each by more than any stated margin, and it's otherwise too close to tell if one is within that margin. Signs are counted likewise. A percentage is null where the mean size is within the margin. Agreement between methods doesn't show that they're right.", "quantities": [{"quantity": "the binding energy against the free atoms or radicals, in eV, with the Fermi level at mid-gap in GaN", "methods_and_checks": ["Plane-wave PAW DFT, with waves that fade out about a cutoff of 510 eV and end at 561, the one k-point (¼, ¼, ¼) and 0.01 eV of Gaussian smearing. The meta-GGA r²SCAN and the screened hybrid HSE06 each relaxed all the atoms, at a fixed lattice. The learned potential PET-MAD proposed the forms. Each defect is in its lowest held charge, and a group such as OH is whole unless a note says otherwise. A layer's band edges are calculated apart, in the same functional on a k-mesh, and lined up by the potential at its inner atoms. They are the bulk material's, and lack a thin layer's confinement, though a monolayer's are those of the lone sheet. A crystal's have r²SCAN's shift from spin–orbit coupling, which nothing else has, and a glass's lie in the tails of its bands. Against 10 measured activation energies of H₂'s reaction with dangling bonds and of the H's loss, with zero-point terms, HSE06 was 0.35 eV off on average (16% of their size). That missed our marks, but beat predicting no change between like cases. The others' mean misses were: HISS 0.36 eV (17%), r²SCAN 0.39 eV (18%). At the Si and Ge of a channel, its barriers counted from H₂ in the gas were on average 0.33 eV too low (21%), and its energies to free an H atom 0.48 eV too high (18%). Some of the measured barriers count from H₂ dissolved in the oxide, which could move that first error by 0.1 eV (6%) either way. Those are all in Si, SiGe, SiC or SiO₂, and no other material's, passivant's or step's energy was checked. r²SCAN's anharmonic X–H stretches were on average 2.6% from 12 measured ones, some of them on free surfaces. That failed our check, as it did no better between like cases than predicting no change. Against 10 measured levels of dangling bonds at Si and SiC under SiO₂, HSE06 was 0.58 eV off on average (28% of the gap). That failed our check, as it did no better between like cases than predicting no change. On Si its +1/0 levels were on average 0.31 eV too low (28%), and its 0/−1 levels 0.13 eV too high (12%). On SiC those of a C adatom over a second-layer C, which may not be the measured centre, were 2.01 eV too high (62%). On the hollow site, which was tried afterwards, its +1/0 level was 0.43 eV too low (13%), and its 0/−1 level 0.92 eV too high (28%). Against 46 measured levels of main-group defects in bulk crystals, placed in the middle of such stacks' channels, HSE06 gave a value for 43, and was 0.13 eV off on average (7% of the gap). That missed our marks, but beat predicting no change between like cases. Against 24 measured levels of transition metals placed likewise, HSE06 was 0.18 eV off on average (13% of the gap). That passed our check. Against 9 measured levels in insulators, which are less surely assigned, HSE06 gave a value for 7, and was 0.54 eV off on average (8% of the insulator's calculated gap), mostly too low. That missed our marks, but beat predicting no change between like cases. Against 36 measured valence offsets at insulators, HSE06 was 0.73 eV off on average (36% of their size), mostly too low. That missed our marks, but beat predicting no change between like cases. HSE06's isotropic hyperfine couplings were a median of 22% from 9 measured ones. That missed our marks, but beat predicting no change between like cases. For Al₂O₃ on GaN(0001), the HSE06 barrier for holes from GaN into amorphous Al₂O₃, at its (0001) face, is 0.65 eV (60%) under the median of 5 laboratories' measurements, which span 1.4 eV. For Al₂O₃ on GaN(0001), the HSE06 barrier for holes from GaN into amorphous Al₂O₃, at its (000-1) face, is 0.56 eV (28%) under one laboratory's measurement. For Al₂O₃ on GaN(0001), the HSE06 barrier for electrons from GaN into amorphous Al₂O₃, at its (0001) face, is 0.40 eV (18%) under one laboratory's measurement. On Al₂O₃ on GaN(0001): The disorder of so small a cell leaves a built-in field of about 0.9 V/nm in the film, in HSE06, which shifts its levels with depth. The Al₂O₃ has partly ordered, following the crystal, with its O in five planes, so it is no true glass, though its band edges are taken as the glass's."], "members": [{"member": "at a depth of 1.5 Å (N124, which was bonded to four Ga)", "note": "At mid-gap HSE06 has the charge +1 when bare, and +2 with the passivant. Bare: In HSE06's charge +3, +2 and +1 a neighbouring O has moved into the vacant site and left its own, which makes another defect. So a level between such a charge and another joins two different defects. Bare: In HSE06's charge +3, +2 and +1 the stack has rebonded well beyond the defect, and an atom over 5 Å away has moved by over 1 Å. Its energy and levels include that rearrangement. ", "HSE06": 3.82, "HISS": 3.98, "r²SCAN": 3.99}, {"member": "at a depth of 4.1 Å (N93, which was bonded to four Ga)", "note": "At mid-gap HSE06 has the charge +1 when bare, and +2 with the passivant.", "HSE06": 5.07, "HISS": 5.34, "r²SCAN": 5.22}, {"member": "at a depth of 6.7 Å (N64, which was bonded to four Ga)", "note": "At mid-gap HSE06 has the charge +1 when bare, and +2 with the passivant.", "HSE06": 4.96, "HISS": 5.23, "r²SCAN": 5.11}], "agreement": {"margin": 0.05, "all methods": {"on_each_member's_sign": {"agree": 3, "disagree": 0}, "on_each_pair's_order": {"agree": 3, "disagree": 0}}, "HISS against HSE06": {"on_each_member's_sign": {"agree": 3, "disagree": 0}, "on_each_pair's_order": {"agree": 3, "disagree": 0}, "mean_difference": 0.233, "mean_absolute_difference_as_percent_of_the_mean_size": 5.1, "mean_absolute_difference_in_changes_between_members_as_percent_of_their_mean_size": 8.8}, "r²SCAN against HSE06": {"on_each_member's_sign": {"agree": 3, "disagree": 0}, "on_each_pair's_order": {"agree": 3, "disagree": 0}, "mean_difference": 0.157, "mean_absolute_difference_as_percent_of_the_mean_size": 3.4, "mean_absolute_difference_in_changes_between_members_as_percent_of_their_mean_size": 1.6}}}, {"quantity": "the energy that passivation takes up, in eV, with atoms exchanged with their elements and the Fermi level at mid-gap in GaN", "methods_and_checks": ["Plane-wave PAW DFT, with waves that fade out about a cutoff of 510 eV and end at 561, the one k-point (¼, ¼, ¼) and 0.01 eV of Gaussian smearing. The meta-GGA r²SCAN and the screened hybrid HSE06 each relaxed all the atoms, at a fixed lattice. The learned potential PET-MAD proposed the forms. Each defect is in its lowest held charge, and a group such as OH is whole unless a note says otherwise. A layer's band edges are calculated apart, in the same functional on a k-mesh, and lined up by the potential at its inner atoms. They are the bulk material's, and lack a thin layer's confinement, though a monolayer's are those of the lone sheet. A crystal's have r²SCAN's shift from spin–orbit coupling, which nothing else has, and a glass's lie in the tails of its bands. Against 10 measured activation energies of H₂'s reaction with dangling bonds and of the H's loss, with zero-point terms, HSE06 was 0.35 eV off on average (16% of their size). That missed our marks, but beat predicting no change between like cases. The others' mean misses were: HISS 0.36 eV (17%), r²SCAN 0.39 eV (18%). At the Si and Ge of a channel, its barriers counted from H₂ in the gas were on average 0.33 eV too low (21%), and its energies to free an H atom 0.48 eV too high (18%). Some of the measured barriers count from H₂ dissolved in the oxide, which could move that first error by 0.1 eV (6%) either way. Those are all in Si, SiGe, SiC or SiO₂, and no other material's, passivant's or step's energy was checked. r²SCAN's anharmonic X–H stretches were on average 2.6% from 12 measured ones, some of them on free surfaces. That failed our check, as it did no better between like cases than predicting no change. Against 10 measured levels of dangling bonds at Si and SiC under SiO₂, HSE06 was 0.58 eV off on average (28% of the gap). That failed our check, as it did no better between like cases than predicting no change. On Si its +1/0 levels were on average 0.31 eV too low (28%), and its 0/−1 levels 0.13 eV too high (12%). On SiC those of a C adatom over a second-layer C, which may not be the measured centre, were 2.01 eV too high (62%). On the hollow site, which was tried afterwards, its +1/0 level was 0.43 eV too low (13%), and its 0/−1 level 0.92 eV too high (28%). Against 46 measured levels of main-group defects in bulk crystals, placed in the middle of such stacks' channels, HSE06 gave a value for 43, and was 0.13 eV off on average (7% of the gap). That missed our marks, but beat predicting no change between like cases. Against 24 measured levels of transition metals placed likewise, HSE06 was 0.18 eV off on average (13% of the gap). That passed our check. Against 9 measured levels in insulators, which are less surely assigned, HSE06 gave a value for 7, and was 0.54 eV off on average (8% of the insulator's calculated gap), mostly too low. That missed our marks, but beat predicting no change between like cases. Against 36 measured valence offsets at insulators, HSE06 was 0.73 eV off on average (36% of their size), mostly too low. That missed our marks, but beat predicting no change between like cases. HSE06's isotropic hyperfine couplings were a median of 22% from 9 measured ones. That missed our marks, but beat predicting no change between like cases. For Al₂O₃ on GaN(0001), the HSE06 barrier for holes from GaN into amorphous Al₂O₃, at its (0001) face, is 0.65 eV (60%) under the median of 5 laboratories' measurements, which span 1.4 eV. For Al₂O₃ on GaN(0001), the HSE06 barrier for holes from GaN into amorphous Al₂O₃, at its (000-1) face, is 0.56 eV (28%) under one laboratory's measurement. For Al₂O₃ on GaN(0001), the HSE06 barrier for electrons from GaN into amorphous Al₂O₃, at its (0001) face, is 0.40 eV (18%) under one laboratory's measurement. On Al₂O₃ on GaN(0001): The disorder of so small a cell leaves a built-in field of about 0.9 V/nm in the film, in HSE06, which shifts its levels with depth. The Al₂O₃ has partly ordered, following the crystal, with its O in five planes, so it is no true glass, though its band edges are taken as the glass's."], "members": [{"member": "at a depth of 1.5 Å (N124, which was bonded to four Ga)", "note": "At mid-gap HSE06 has the charge +1 when bare, and +2 with the passivant. Bare: In HSE06's charge +3, +2 and +1 a neighbouring O has moved into the vacant site and left its own, which makes another defect. So a level between such a charge and another joins two different defects. Bare: In HSE06's charge +3, +2 and +1 the stack has rebonded well beyond the defect, and an atom over 5 Å away has moved by over 1 Å. Its energy and levels include that rearrangement. ", "HSE06": -3.05, "HISS": -3.33, "r²SCAN": -3.13}, {"member": "at a depth of 4.1 Å (N93, which was bonded to four Ga)", "note": "At mid-gap HSE06 has the charge +1 when bare, and +2 with the passivant.", "HSE06": -4.29, "HISS": -4.69, "r²SCAN": -4.36}, {"member": "at a depth of 6.7 Å (N64, which was bonded to four Ga)", "note": "At mid-gap HSE06 has the charge +1 when bare, and +2 with the passivant.", "HSE06": -4.18, "HISS": -4.58, "r²SCAN": -4.26}], "agreement": {"margin": 0.05, "all methods": {"on_each_member's_sign": {"agree": 3, "disagree": 0}, "on_each_pair's_order": {"agree": 3, "disagree": 0}}, "HISS against HSE06": {"on_each_member's_sign": {"agree": 3, "disagree": 0}, "on_each_pair's_order": {"agree": 3, "disagree": 0}, "mean_difference": -0.36, "mean_absolute_difference_as_percent_of_the_mean_size": 9.4, "mean_absolute_difference_in_changes_between_members_as_percent_of_their_mean_size": 9.7}, "r²SCAN against HSE06": {"on_each_member's_sign": {"agree": 3, "disagree": 0}, "on_each_pair's_order": {"agree": 3, "disagree": 0}, "mean_difference": -0.0767, "mean_absolute_difference_as_percent_of_the_mean_size": 2.0, "mean_absolute_difference_in_changes_between_members_as_percent_of_their_mean_size": 0.8}}}, {"quantity": "the level +2/+1 with the passivant, in eV over the valence edge of GaN", "methods_and_checks": ["Plane-wave PAW DFT, with waves that fade out about a cutoff of 510 eV and end at 561, the one k-point (¼, ¼, ¼) and 0.01 eV of Gaussian smearing. The meta-GGA r²SCAN and the screened hybrid HSE06 each relaxed all the atoms, at a fixed lattice. The learned potential PET-MAD proposed the forms. Each defect is in its lowest held charge, and a group such as OH is whole unless a note says otherwise. A layer's band edges are calculated apart, in the same functional on a k-mesh, and lined up by the potential at its inner atoms. They are the bulk material's, and lack a thin layer's confinement, though a monolayer's are those of the lone sheet. A crystal's have r²SCAN's shift from spin–orbit coupling, which nothing else has, and a glass's lie in the tails of its bands. Against 10 measured activation energies of H₂'s reaction with dangling bonds and of the H's loss, with zero-point terms, HSE06 was 0.35 eV off on average (16% of their size). That missed our marks, but beat predicting no change between like cases. The others' mean misses were: HISS 0.36 eV (17%), r²SCAN 0.39 eV (18%). At the Si and Ge of a channel, its barriers counted from H₂ in the gas were on average 0.33 eV too low (21%), and its energies to free an H atom 0.48 eV too high (18%). Some of the measured barriers count from H₂ dissolved in the oxide, which could move that first error by 0.1 eV (6%) either way. Those are all in Si, SiGe, SiC or SiO₂, and no other material's, passivant's or step's energy was checked. r²SCAN's anharmonic X–H stretches were on average 2.6% from 12 measured ones, some of them on free surfaces. That failed our check, as it did no better between like cases than predicting no change. Against 10 measured levels of dangling bonds at Si and SiC under SiO₂, HSE06 was 0.58 eV off on average (28% of the gap). That failed our check, as it did no better between like cases than predicting no change. On Si its +1/0 levels were on average 0.31 eV too low (28%), and its 0/−1 levels 0.13 eV too high (12%). On SiC those of a C adatom over a second-layer C, which may not be the measured centre, were 2.01 eV too high (62%). On the hollow site, which was tried afterwards, its +1/0 level was 0.43 eV too low (13%), and its 0/−1 level 0.92 eV too high (28%). Against 46 measured levels of main-group defects in bulk crystals, placed in the middle of such stacks' channels, HSE06 gave a value for 43, and was 0.13 eV off on average (7% of the gap). That missed our marks, but beat predicting no change between like cases. Against 24 measured levels of transition metals placed likewise, HSE06 was 0.18 eV off on average (13% of the gap). That passed our check. Against 9 measured levels in insulators, which are less surely assigned, HSE06 gave a value for 7, and was 0.54 eV off on average (8% of the insulator's calculated gap), mostly too low. That missed our marks, but beat predicting no change between like cases. Against 36 measured valence offsets at insulators, HSE06 was 0.73 eV off on average (36% of their size), mostly too low. That missed our marks, but beat predicting no change between like cases. HSE06's isotropic hyperfine couplings were a median of 22% from 9 measured ones. That missed our marks, but beat predicting no change between like cases. For Al₂O₃ on GaN(0001), the HSE06 barrier for holes from GaN into amorphous Al₂O₃, at its (0001) face, is 0.65 eV (60%) under the median of 5 laboratories' measurements, which span 1.4 eV. For Al₂O₃ on GaN(0001), the HSE06 barrier for holes from GaN into amorphous Al₂O₃, at its (000-1) face, is 0.56 eV (28%) under one laboratory's measurement. For Al₂O₃ on GaN(0001), the HSE06 barrier for electrons from GaN into amorphous Al₂O₃, at its (0001) face, is 0.40 eV (18%) under one laboratory's measurement. On Al₂O₃ on GaN(0001): The disorder of so small a cell leaves a built-in field of about 0.9 V/nm in the film, in HSE06, which shifts its levels with depth. The Al₂O₃ has partly ordered, following the crystal, with its O in five planes, so it is no true glass, though its band edges are taken as the glass's."], "members": [{"member": "at a depth of 1.5 Å (N124, which was bonded to four Ga)", "note": "In HSE06 these two charges are never the lowest together. Bare: In HSE06's charge +3, +2 and +1 a neighbouring O has moved into the vacant site and left its own, which makes another defect. So a level between such a charge and another joins two different defects. Bare: In HSE06's charge +3, +2 and +1 the stack has rebonded well beyond the defect, and an atom over 5 Å away has moved by over 1 Å. Its energy and levels include that rearrangement. ", "HSE06": 2.6, "HISS": 3.09, "TASK": 2.41, "r²SCAN": 1.98}, {"member": "at a depth of 4.1 Å (N93, which was bonded to four Ga)", "note": "In HSE06 these two charges are never the lowest together.", "HSE06": 2.76, "HISS": 3.26, "TASK": 2.57, "r²SCAN": 2.15}, {"member": "at a depth of 6.7 Å (N64, which was bonded to four Ga)", "note": "In HSE06 these two charges are never the lowest together.", "HSE06": 2.85, "HISS": 3.32, "TASK": 2.67, "r²SCAN": 2.25}], "agreement": {"margin": 0.05, "HISS against HSE06": {"on_each_member's_sign": {"agree": 3, "disagree": 0}, "on_each_pair's_order": {"agree": 3, "disagree": 0}, "mean_difference": 0.487, "mean_absolute_difference_as_percent_of_the_mean_size": 17.8, "mean_absolute_difference_in_changes_between_members_as_percent_of_their_mean_size": 12.0}, "TASK against HSE06": {"on_each_member's_sign": {"agree": 3, "disagree": 0}, "on_each_pair's_order": {"agree": 3, "disagree": 0}, "mean_difference": -0.187, "mean_absolute_difference_as_percent_of_the_mean_size": 6.8, "mean_absolute_difference_in_changes_between_members_as_percent_of_their_mean_size": 4.0}, "r²SCAN against HSE06": {"on_each_member's_sign": {"agree": 3, "disagree": 0}, "on_each_pair's_order": {"agree": 3, "disagree": 0}, "mean_difference": -0.61, "mean_absolute_difference_as_percent_of_the_mean_size": 22.3, "mean_absolute_difference_in_changes_between_members_as_percent_of_their_mean_size": 8.0}}}, {"quantity": "the level +2/0 with the passivant, in eV over the valence edge of GaN", "methods_and_checks": ["Plane-wave PAW DFT, with waves that fade out about a cutoff of 510 eV and end at 561, the one k-point (¼, ¼, ¼) and 0.01 eV of Gaussian smearing. The meta-GGA r²SCAN and the screened hybrid HSE06 each relaxed all the atoms, at a fixed lattice. The learned potential PET-MAD proposed the forms. Each defect is in its lowest held charge, and a group such as OH is whole unless a note says otherwise. A layer's band edges are calculated apart, in the same functional on a k-mesh, and lined up by the potential at its inner atoms. They are the bulk material's, and lack a thin layer's confinement, though a monolayer's are those of the lone sheet. A crystal's have r²SCAN's shift from spin–orbit coupling, which nothing else has, and a glass's lie in the tails of its bands. Against 10 measured activation energies of H₂'s reaction with dangling bonds and of the H's loss, with zero-point terms, HSE06 was 0.35 eV off on average (16% of their size). That missed our marks, but beat predicting no change between like cases. The others' mean misses were: HISS 0.36 eV (17%), r²SCAN 0.39 eV (18%). At the Si and Ge of a channel, its barriers counted from H₂ in the gas were on average 0.33 eV too low (21%), and its energies to free an H atom 0.48 eV too high (18%). Some of the measured barriers count from H₂ dissolved in the oxide, which could move that first error by 0.1 eV (6%) either way. Those are all in Si, SiGe, SiC or SiO₂, and no other material's, passivant's or step's energy was checked. r²SCAN's anharmonic X–H stretches were on average 2.6% from 12 measured ones, some of them on free surfaces. That failed our check, as it did no better between like cases than predicting no change. Against 10 measured levels of dangling bonds at Si and SiC under SiO₂, HSE06 was 0.58 eV off on average (28% of the gap). That failed our check, as it did no better between like cases than predicting no change. On Si its +1/0 levels were on average 0.31 eV too low (28%), and its 0/−1 levels 0.13 eV too high (12%). On SiC those of a C adatom over a second-layer C, which may not be the measured centre, were 2.01 eV too high (62%). On the hollow site, which was tried afterwards, its +1/0 level was 0.43 eV too low (13%), and its 0/−1 level 0.92 eV too high (28%). Against 46 measured levels of main-group defects in bulk crystals, placed in the middle of such stacks' channels, HSE06 gave a value for 43, and was 0.13 eV off on average (7% of the gap). That missed our marks, but beat predicting no change between like cases. Against 24 measured levels of transition metals placed likewise, HSE06 was 0.18 eV off on average (13% of the gap). That passed our check. Against 9 measured levels in insulators, which are less surely assigned, HSE06 gave a value for 7, and was 0.54 eV off on average (8% of the insulator's calculated gap), mostly too low. That missed our marks, but beat predicting no change between like cases. Against 36 measured valence offsets at insulators, HSE06 was 0.73 eV off on average (36% of their size), mostly too low. That missed our marks, but beat predicting no change between like cases. HSE06's isotropic hyperfine couplings were a median of 22% from 9 measured ones. That missed our marks, but beat predicting no change between like cases. For Al₂O₃ on GaN(0001), the HSE06 barrier for holes from GaN into amorphous Al₂O₃, at its (0001) face, is 0.65 eV (60%) under the median of 5 laboratories' measurements, which span 1.4 eV. For Al₂O₃ on GaN(0001), the HSE06 barrier for holes from GaN into amorphous Al₂O₃, at its (000-1) face, is 0.56 eV (28%) under one laboratory's measurement. For Al₂O₃ on GaN(0001), the HSE06 barrier for electrons from GaN into amorphous Al₂O₃, at its (0001) face, is 0.40 eV (18%) under one laboratory's measurement. On Al₂O₃ on GaN(0001): The disorder of so small a cell leaves a built-in field of about 0.9 V/nm in the film, in HSE06, which shifts its levels with depth. The Al₂O₃ has partly ordered, following the crystal, with its O in five planes, so it is no true glass, though its band edges are taken as the glass's."], "members": [{"member": "at a depth of 1.5 Å (N124, which was bonded to four Ga)", "note": "Bare: In HSE06's charge +3, +2 and +1 a neighbouring O has moved into the vacant site and left its own, which makes another defect. So a level between such a charge and another joins two different defects. Bare: In HSE06's charge +3, +2 and +1 the stack has rebonded well beyond the defect, and an atom over 5 Å away has moved by over 1 Å. Its energy and levels include that rearrangement. ", "HSE06": 2.21, "HISS": 2.67, "TASK": 1.89, "r²SCAN": 1.62}, {"member": "at a depth of 4.1 Å (N93, which was bonded to four Ga)", "HSE06": 2.58, "HISS": 3.08, "TASK": 2.34, "r²SCAN": 2.0}, {"member": "at a depth of 6.7 Å (N64, which was bonded to four Ga)", "HSE06": 2.63, "HISS": 3.08, "TASK": 2.33, "r²SCAN": 2.04}], "agreement": {"margin": 0.05, "HISS against HSE06": {"on_each_member's_sign": {"agree": 3, "disagree": 0}, "on_each_pair's_order": {"agree": 2, "disagree": 0, "too_close_to_tell": 1}, "mean_difference": 0.47, "mean_absolute_difference_as_percent_of_the_mean_size": 19.0, "mean_absolute_difference_in_changes_between_members_as_percent_of_their_mean_size": 11.9}, "TASK against HSE06": {"on_each_member's_sign": {"agree": 3, "disagree": 0}, "on_each_pair's_order": {"agree": 2, "disagree": 0, "too_close_to_tell": 1}, "mean_difference": -0.287, "mean_absolute_difference_as_percent_of_the_mean_size": 11.6, "mean_absolute_difference_in_changes_between_members_as_percent_of_their_mean_size": 19.0}, "r²SCAN against HSE06": {"on_each_member's_sign": {"agree": 3, "disagree": 0}, "on_each_pair's_order": {"agree": 2, "disagree": 0, "too_close_to_tell": 1}, "mean_difference": -0.587, "mean_absolute_difference_as_percent_of_the_mean_size": 23.7, "mean_absolute_difference_in_changes_between_members_as_percent_of_their_mean_size": 2.4}}}, {"quantity": "the level +1/0 with the passivant, in eV over the valence edge of GaN", "methods_and_checks": ["Plane-wave PAW DFT, with waves that fade out about a cutoff of 510 eV and end at 561, the one k-point (¼, ¼, ¼) and 0.01 eV of Gaussian smearing. The meta-GGA r²SCAN and the screened hybrid HSE06 each relaxed all the atoms, at a fixed lattice. The learned potential PET-MAD proposed the forms. Each defect is in its lowest held charge, and a group such as OH is whole unless a note says otherwise. A layer's band edges are calculated apart, in the same functional on a k-mesh, and lined up by the potential at its inner atoms. They are the bulk material's, and lack a thin layer's confinement, though a monolayer's are those of the lone sheet. A crystal's have r²SCAN's shift from spin–orbit coupling, which nothing else has, and a glass's lie in the tails of its bands. Against 10 measured activation energies of H₂'s reaction with dangling bonds and of the H's loss, with zero-point terms, HSE06 was 0.35 eV off on average (16% of their size). That missed our marks, but beat predicting no change between like cases. The others' mean misses were: HISS 0.36 eV (17%), r²SCAN 0.39 eV (18%). At the Si and Ge of a channel, its barriers counted from H₂ in the gas were on average 0.33 eV too low (21%), and its energies to free an H atom 0.48 eV too high (18%). Some of the measured barriers count from H₂ dissolved in the oxide, which could move that first error by 0.1 eV (6%) either way. Those are all in Si, SiGe, SiC or SiO₂, and no other material's, passivant's or step's energy was checked. r²SCAN's anharmonic X–H stretches were on average 2.6% from 12 measured ones, some of them on free surfaces. That failed our check, as it did no better between like cases than predicting no change. Against 10 measured levels of dangling bonds at Si and SiC under SiO₂, HSE06 was 0.58 eV off on average (28% of the gap). That failed our check, as it did no better between like cases than predicting no change. On Si its +1/0 levels were on average 0.31 eV too low (28%), and its 0/−1 levels 0.13 eV too high (12%). On SiC those of a C adatom over a second-layer C, which may not be the measured centre, were 2.01 eV too high (62%). On the hollow site, which was tried afterwards, its +1/0 level was 0.43 eV too low (13%), and its 0/−1 level 0.92 eV too high (28%). Against 46 measured levels of main-group defects in bulk crystals, placed in the middle of such stacks' channels, HSE06 gave a value for 43, and was 0.13 eV off on average (7% of the gap). That missed our marks, but beat predicting no change between like cases. Against 24 measured levels of transition metals placed likewise, HSE06 was 0.18 eV off on average (13% of the gap). That passed our check. Against 9 measured levels in insulators, which are less surely assigned, HSE06 gave a value for 7, and was 0.54 eV off on average (8% of the insulator's calculated gap), mostly too low. That missed our marks, but beat predicting no change between like cases. Against 36 measured valence offsets at insulators, HSE06 was 0.73 eV off on average (36% of their size), mostly too low. That missed our marks, but beat predicting no change between like cases. HSE06's isotropic hyperfine couplings were a median of 22% from 9 measured ones. That missed our marks, but beat predicting no change between like cases. For Al₂O₃ on GaN(0001), the HSE06 barrier for holes from GaN into amorphous Al₂O₃, at its (0001) face, is 0.65 eV (60%) under the median of 5 laboratories' measurements, which span 1.4 eV. For Al₂O₃ on GaN(0001), the HSE06 barrier for holes from GaN into amorphous Al₂O₃, at its (000-1) face, is 0.56 eV (28%) under one laboratory's measurement. For Al₂O₃ on GaN(0001), the HSE06 barrier for electrons from GaN into amorphous Al₂O₃, at its (0001) face, is 0.40 eV (18%) under one laboratory's measurement. On Al₂O₃ on GaN(0001): The disorder of so small a cell leaves a built-in field of about 0.9 V/nm in the film, in HSE06, which shifts its levels with depth. The Al₂O₃ has partly ordered, following the crystal, with its O in five planes, so it is no true glass, though its band edges are taken as the glass's."], "members": [{"member": "at a depth of 1.5 Å (N124, which was bonded to four Ga)", "note": "In HSE06 these two charges are never the lowest together. Bare: In HSE06's charge +3, +2 and +1 a neighbouring O has moved into the vacant site and left its own, which makes another defect. So a level between such a charge and another joins two different defects. Bare: In HSE06's charge +3, +2 and +1 the stack has rebonded well beyond the defect, and an atom over 5 Å away has moved by over 1 Å. Its energy and levels include that rearrangement. ", "HSE06": 1.81, "HISS": 2.25, "TASK": 1.38, "r²SCAN": 1.25}, {"member": "at a depth of 4.1 Å (N93, which was bonded to four Ga)", "note": "In HSE06 these two charges are never the lowest together.", "HSE06": 2.4, "HISS": 2.9, "TASK": 2.1, "r²SCAN": 1.84}, {"member": "at a depth of 6.7 Å (N64, which was bonded to four Ga)", "note": "In HSE06 these two charges are never the lowest together.", "HSE06": 2.4, "HISS": 2.84, "TASK": 1.99, "r²SCAN": 1.83}], "agreement": {"margin": 0.05, "HISS against HSE06": {"on_each_member's_sign": {"agree": 3, "disagree": 0}, "on_each_pair's_order": {"agree": 2, "disagree": 0, "too_close_to_tell": 1}, "mean_difference": 0.46, "mean_absolute_difference_as_percent_of_the_mean_size": 20.9, "mean_absolute_difference_in_changes_between_members_as_percent_of_their_mean_size": 10.2}, "TASK against HSE06": {"on_each_member's_sign": {"agree": 3, "disagree": 0}, "on_each_pair's_order": {"agree": 2, "disagree": 0, "too_close_to_tell": 1}, "mean_difference": -0.38, "mean_absolute_difference_as_percent_of_the_mean_size": 17.2, "mean_absolute_difference_in_changes_between_members_as_percent_of_their_mean_size": 22.0}, "r²SCAN against HSE06": {"on_each_member's_sign": {"agree": 3, "disagree": 0}, "on_each_pair's_order": {"agree": 2, "disagree": 0, "too_close_to_tell": 1}, "mean_difference": -0.563, "mean_absolute_difference_as_percent_of_the_mean_size": 25.6, "mean_absolute_difference_in_changes_between_members_as_percent_of_their_mean_size": 1.7}}}]}